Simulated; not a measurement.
{"formula": "CrRh6In5", "space_group": "Cmmm", "property": "altermagnetism and spin splitting", "method": {"name": "r²SCAN", "program": "dft", "known_error": "Its classing of a given order agreed with a second analysis for all 137 antiferromagnets in our tests, so it is as sure as the calculated order and structure."}, "notes": ["The remaining notes are on the crystal's structure and ground state.", "r²SCAN can give a metal moments that are too large, or that the real one lacks, and can choose the wrong order."], "values": {"is_altermagnet": false, "largest_spin_moment_within_a_sphere_μB": 3.41}, "structure": {"cell": {"a": 4.499, "b": 13.515, "c": 6.341}, "sites": [["Cr", "2a", 0, 0, 0], ["Rh", "4l", 0, 0.5, 0.248], ["Rh", "8n", 0, 0.1664, 0.2482], ["In", "2d", 0, 0, 0.5], ["In", "4i", 0, 0.3373, 0], ["In", "4j", 0, 0.3336, 0.5]], "relaxed_in": "r²SCAN", "starting_structure": "a calculated one from the Alexandria database"}, "ground_state": {"method": "r²SCAN", "program": "dft", "energy_above_hull_meV_per_atom": 0, "magnetic_order": "antiferromagnetic"}, "notes_on_the_results": {"notes": ["In the calculated order, spins are parallel out to 4.50 Å, and opposed in all of the Cr–Cr pairs at 6.34 Å and in none at 7.12 Å. The real crystal's pattern can be another.", "It isn't an altermagnet, since a translation takes one spin's atoms to the other's, which makes the two spins' bands the same at every k-point. None of the orders that were searched is one."]}}